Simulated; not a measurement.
{"formula": "HgTe", "space_group": "F-43m", "property": "relaxed structure and ground state", "method": {"name": "BLYP", "program": "dft", "in_general": "The crystal is relaxed with density functional theory in a plane-wave PAW code, using BLYP, a GGA functional, with spin. DFT starts from a learned potential's guess (PET-MAD or PET-OMat) where that lies near the starting structure, and from the starting structure too where the guess goes far. A few collinear magnetic orders are tried wherever a moment survives, and the relaxation keeps the starting symmetry unless such an order lowers it. All this is at 0 K, for perfectly ordered crystals, without zero-point energy, spin–orbit coupling, a Hubbard U or long-range dispersion forces."}, "values": {"volume_Å3_per_atom": 39.89, "density_g_per_cm3": 6.83, "formation_energy_eV_per_atom": -0.04, "band_gap_eV": 0.0, "magnetic_order": "none"}, "structure": {"cell": {"a": 6.834}, "sites": [["Hg", "4a", 0, 0, 0], ["Te", "4c", 0.25, 0.25, 0.25]], "relaxed_in": "BLYP", "starting_structure": "a measured one from the Crystallography Open Database", "before_relaxation": {"space_group": "F-43m", "cell": {"a": 6.46}, "sites": [["Hg", "4a", 0, 0, 0], ["Te", "4c", 0.25, 0.25, 0.25]]}}, "measured": ["Measured at an unlisted temperature: a = 6.460 Å (Delves and Lewis, Journal of Physics and Chemistry of Solids 24, 549, 1963; COD 1537778). The relaxed volume is 18.4% larger."], "notes_on_the_results": {"notes": ["Relaxed HgTe: space group F-43m, 2 atoms in the primitive cell, 39.89 Å³ per atom, 6.83 g/cm³", "Neighbours: Hg has 4 Te at 2.96 Å [HgTe₄ tetrahedron]. Te has 4 Hg at 2.96 Å.", "Formation energy: −0.040 eV per atom, from solid Hg (space group R-3m) and trigonal Te (space group P3_121).", "Magnetism: no moments. No lower state came from starting with parallel spins.", "Band gap (BLYP): none, or under 0.05 eV, as the valence and conduction bands touch or nearly do. The density of states at the Fermi level, averaged over about 0.1 eV, is under 0.02 per eV per atom."]}, "run_times": {"this_calculation": ["BLYP single point, 4 runs (2 atoms): from 2 s (5×5×5 k-mesh, spin-polarised) to 30 s (9×9×9 k-mesh, spin-polarised, light settings) on 4 vCPUs (Intel Xeon), summing to 43 s.", "BLYP relaxation, 2 runs (2 atoms): 31 s (14×14×14 k-mesh, 2 steps) and 67 s (11×11×11 k-mesh, 8 steps) on 4 vCPUs (Intel Xeon).", "BLYP single point with band energies, 3 runs (2 atoms, 8×8×8 k-mesh): from 2 s (bands at 2 k-points) to 7 s (bands at 298 k-points) on 4 vCPUs (Intel Xeon), summing to 12 s.", "Together these used 10 vCPU-minutes."]}}